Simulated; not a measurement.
{"formula": "La2ZrRh4Ge3", "space_group": "P-4m2", "property": "relaxed structure and formation energy", "method": {"name": "r²SCAN", "program": "dft", "known_error": "On alloys and other crystals with few anions or none in our tests, it missed measured formation enthalpies by 0.05 eV per atom and volumes by 1.5% on average. Its competing phases and elements may have used any of our builds. Put on one zero, their energies agreed within 0.13 meV per atom in nine of ten, but about one magnetic run in fifty ended in another state."}, "notes": ["A learned potential took the relaxation's first steps, and DFT finished it. No distortion of lower symmetry was looked for, except any that an order of spins or orbitals brings, so the crystal may be unstable against one.", "The hull is built from a list of measured and predicted phases of these elements, in the same method. Most of those were relaxed by a learned potential and then loosely by DFT, which in a few left the potential's cell as it was.", "In our tests the cohesive energies of 22 transition metals missed by 0.4 eV per atom on average, and a compound carries its elements' errors in proportion.", "The states at the Fermi level are averaged over about 0.1 eV.", "A label such as Rh1 counts that element's sites, in the structure's order.", "Our list of phases has no other structure of this formula, so none was compared."], "values": {"formation_energy_eV_per_atom": -0.968, "energy_above_hull_meV_per_atom": 9, "cohesive_energy_eV_per_atom": 5.66, "band_gap_eV": 0.0, "states_at_fermi_level_per_eV_per_atom": 0.44, "unenhanced_sommerfeld_coefficient_mJ_per_K2_per_mol_of_atoms": 1.03, "density_g_per_cm3": 8.6, "volume_Å3_per_atom": 19.28, "magnetic_order": "none", "dimensions_of_bonding": 3, "is_polar": false, "nearest_neighbours_Å": {"Rh–Ge": 2.49, "Zr–Rh": 2.65, "La–Ge": 3.23}, "neighbours": {"La": "6 Ge (4 at 3.23 and 2 at 3.56 Å), 8 Rh (4 at 3.23 and 4 at 3.33 Å) and 2 Zr at 3.56 Å [1 more Ge at 3.91 Å]", "Zr": "4 Rh at 2.65 Å, 4 Ge at 2.97 Å and 4 La at 3.56 Å [distorted cuboctahedron]", "Rh1 and Rh2": "4 Ge at 2.49 Å, 4 Rh at 2.97 Å and 4 La at 3.33 Å", "Rh3": "3 Ge (1 at 2.52 and 2 at 2.65 Å), 2 Zr at 2.65 Å and 4 La at 3.23 Å", "Ge1": "4 Rh at 2.65 Å, 4 Zr at 2.97 Å and 4 La at 3.56 Å [distorted cuboctahedron]", "Ge2": "5 Rh (4 at 2.49 and 1 at 2.52 Å) and 4 La at 3.23 Å"}, "shortest_distances_of_other_pairs_Å": {"Ge–Ge": 3.98}, "lowest_mixture_of_other_formulas": [{"formula": "La3Rh4Ge4", "space_group": "Immm", "share_of_atoms": 0.44, "formation_energy_eV_per_atom": -0.993, "structure_is_from": "the Materials Project"}, {"formula": "La4Rh4Ge3", "space_group": "C2/c", "share_of_atoms": 0.22, "formation_energy_eV_per_atom": -0.973, "structure_is_by_analogy": true}, {"formula": "ZrRhGe", "space_group": "Pnma", "share_of_atoms": 0.18, "formation_energy_eV_per_atom": -1.005, "structure_is_from": "the Materials Project"}, {"formula": "Zr2Rh5Ge", "space_group": "Pbam", "share_of_atoms": 0.16, "formation_energy_eV_per_atom": -0.906, "structure_is_from": "Alexandria"}], "energy_above_that_mixture_meV_per_atom": 9}, "structure": {"cell": {"a": 4.203, "c": 10.912}, "sites": [["La", "2g", 0, 0.5, 0.2631], ["Zr", "1a", 0, 0, 0], ["Rh", "1c", 0.5, 0.5, 0.5], ["Rh", "1d", 0, 0, 0.5], ["Rh", "2g", 0, 0.5, 0.8524], ["Ge", "1b", 0.5, 0.5, 0], ["Ge", "2g", 0, 0.5, 0.6216]], "relaxed_in": "r²SCAN", "before_relaxation": {"source": "a calculated one from the Alexandria database", "space_group": "P-4m2", "cell": {"a": 4.221, "c": 11.002}, "sites": [["La", "2g", 0, 0.5, 0.263], ["Zr", "1a", 0, 0, 0], ["Rh", "1c", 0.5, 0.5, 0.5], ["Rh", "1d", 0, 0, 0.5], ["Rh", "2g", 0, 0.5, 0.8514], ["Ge", "1b", 0.5, 0.5, 0], ["Ge", "2g", 0, 0.5, 0.6221]]}}, "notes_on_the_results": {"notes": ["The formation energy is relative to double hcp La, ω-Zr (lower in r²SCAN than its usual form), fcc Rh and diamond Ge.", "The relaxed crystal is itself among the listed phases, one from Alexandria.", "No lower state came from starting with parallel spins."]}, "run_times": {"relaxation_and_ground_state": ["The learned potential PET-MAD, first guess at the structure, which DFT may not use (10 atoms): 11 s on 4 vCPUs (AMD EPYC).", "r²SCAN single point, 5 runs (10 atoms): from 13 s (196 k-points, light settings) to 24 s (432 k-points) on 4 vCPUs (AMD EPYC), summing to 97 s.", "r²SCAN relaxation (10 atoms, 196 k-points, 5 steps): 23 s on 4 vCPUs (AMD EPYC).", "r²SCAN single point with band energies (10 atoms, 256 k-points, bands at 115 k-points): 13 s on 16 vCPUs (AMD EPYC).", "Together these used 12 vCPU-minutes."]}}